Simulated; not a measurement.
{"material": "amorphous Si₀.₇Al₀.₃O₁.₅₉N₀.₁₈ on monolayer MoS₂", "family": "amorphous insulators on monolayer channels", "design": {"channel": "MoS2", "host": "Si", "guest": "Al", "share": 0.3, "nitrogen": 0.1}, "what": "one periodic stack of amorphous Si₀.₇Al₀.₃O₁.₅₉N₀.₁₈ and monolayer MoS₂, with two interfaces", "formula": "Al14Mo12H8N8O79S24Si33", "method": "A stack is periodic, with one perfect trigonal prismatic sheet of 12 formula units between the two faces of a film of the insulator. The film was melted and quenched alone by the learned potential PET-MAD, with every mass set to 25 u, and four hydrogens on each face, which extra anions balance (two H₂O in an oxide). Restraints kept it within 21 Å, the anions apart, and each hydrogen on an anion near its face. That potential, with D3's dispersion, laid the sheet on the film and set the stack's height. Then r²SCAN+rVV10 relaxed its atoms for up to about eight steps at Γ, and r²SCAN at one other k-point lined up the sheet and the film's middle by the potentials at their atoms. The insulator's edges are medians over 6 cells of the glass alone, which PET-MAD quenched and r²SCAN relaxed. They are from PBE0 with 1/ε∞ of exact exchange, in one snapshot of PET-MAD's zero-point and 300 K vibrations. The sheet is cut from the 2H crystal, as r²SCAN+rVV10 relaxes that. Its edges are the free sheet's in HSE06, each moved as spin–orbit coupling moves r²SCAN's. The code is our DFT code, but for the crystal, the spin–orbit shifts and the glass's ε∞, which are VASP's.", "check_against_measurements": {"summary": "This method failed its check, against 20 barriers for holes by photoemission on MoS₂ and WS₂ of one or more layers. A change of insulator was 1.31 eV off (root mean square), where 0.5 was allowed and predicting no change gives 1.28. The values were 1.0 eV off, and the worst, one each of TiO₂ and ZnO, 2.5 eV. Three changes of channel on silica were 0.95 eV off, against 0.57. Six conduction edges by internal photoemission were from 0.4 eV too low to 1.4 eV too high. These figures are from before hydrogen was tethered to the anions in the melt. The channel's gap, which the barrier for electrons subtracts, is unchecked, as are the density, the permittivity and the bonds.", "properties": {}}, "caveats": ["The barriers rest on the dipoles of the film's faces, which the potential and the assumed amount of hydrogen set, and the standard errors leave that out. The potential feels no long-range field, and nothing keeps a film unpolarised. So a stack's barriers are for the film's middle, between faces whose own can differ by 2 eV. An insulator that is grown on a sheet may meet it quite differently, and its screening of the sheet's gap isn't included.", "A stack has a gap if r²SCAN gives it over 0.3 eV at its one k-point. The others are averaged in, and the mean is unsound if they are the majority.", "By our own rule, a cell is partly crystallised if its cations' strongest Bragg peak is over half a perfect crystal's. Glassy ones have 0.15 to 0.4 of it, and some lie between.", "The hybrid's gaps of these glasses can miss those of real films by about 2 eV either way. Silica's is 9.9 eV against a measured 8.9 (Afanas'ev and Stesmans, 2000).", "The quick quench leaves defects in some films, such as molecules of water, or silicon with under four anions."], "against_photoemission": "This very pair wasn't compared. In the check's SiO₂ on monolayer MoS₂, the insulator's conduction edge over the channel's valence edge is 1.41 eV above one group's measured value. In the check's SiO₂ on multilayer MoS₂, the insulator's conduction edge over the channel's valence edge is 0.97 eV above one group's measured value. Nitrogen moves the valence edge, and this design may miss by another amount.", "this_stack": {"electron_barrier_ev": 2.491, "hole_barrier_ev": 3.495, "r2scan_gap_at_one_k_point_ev": 2.122}, "mean_of_all_stacks": {"electron_barrier_ev": 2.873, "hole_barrier_ev": 3.122, "percent_with_a_gap": 93.75}, "partly_crystallised": false, "strongest_bragg_peak_of_the_cations": 0.229, "closest_pair_across_without_hydrogen": {"atoms": "S–O", "angstrom": 3.08}, "hydrogens_on_no_anion": 0, "oxygens_with_two_or_more_hydrogens": 1, "silicons_with_under_four_anions": 0, "quench_ps": 13.8, "structure_from_learned_potential": {"lattice_angstrom": [[11.0, 0.0, 0.0], [-5.5, 9.526, 0.0], [0.0, 0.0, 27.291]], "sites_fractional": [["Mo", 0.1737, 0.6727, 0.0511], ["S", 0.8414, 0.3402, 0.9941], ["S", 0.8421, 0.3404, 0.1079], ["Mo", 0.3418, 0.0068, 0.0512], ["S", 0.0081, 0.6723, 0.9938], ["S", 0.0078, 0.6741, 0.1077], ["Mo", 0.1759, 0.1736, 0.0505], ["S", 0.8429, 0.8397, 0.9925], ["S", 0.8425, 0.8404, 0.1067], ["Mo", 0.3419, 0.5066, 0.0502], ["S", 0.0102, 0.1747, 0.9933], ["S", 0.0083, 0.1725, 0.1072], ["Mo", 0.5081, 0.8402, 0.0503], ["S", 0.1745, 0.5072, 0.9937], ["S", 0.1757, 0.5071, 0.1077], ["Mo", 0.5092, 0.3398, 0.0508], ["S", 0.1764, 0.0072, 0.9937], ["S", 0.1741, 0.0068, 0.1076], ["Mo", 0.6763, 0.6734, 0.0497], ["S", 0.343, 0.3399, 0.9936], ["S", 0.3424, 0.3407, 0.1075], ["Mo", 0.843, 0.0064, 0.0496], ["S", 0.5083, 0.6736, 0.9929], ["S", 0.5103, 0.6743, 0.1062], ["Mo", 0.6757, 0.1743, 0.0508], ["S", 0.3385, 0.8386, 0.9947], ["S", 0.3415, 0.8395, 0.1079], ["Mo", 0.8418, 0.5065, 0.0509], ["S", 0.5086, 0.1733, 0.994], ["S", 0.5093, 0.174, 0.108], ["Mo", 0.0086, 0.8398, 0.0501], ["S", 0.6755, 0.5051, 0.9935], ["S", 0.6754, 0.5078, 0.1076], ["Mo", 0.0083, 0.3401, 0.0507], ["S", 0.6753, 0.0079, 0.9934], ["S", 0.6773, 0.0074, 0.1064], ["O", 0.3113, 0.3133, 0.3879], ["Si", 0.9287, 0.6432, 0.7285], ["O", 0.0989, 0.7978, 0.4886], ["O", 0.3863, 0.7865, 0.4541], ["Si", 0.4313, 0.3297, 0.6177], ["Si", 0.7772, 0.6868, 0.4922], ["O", 0.2533, 0.0276, 0.6767], ["O", 0.5088, 0.0204, 0.3983], ["O", 0.539, 0.8974, 0.2053], ["N", 0.3643, 0.6679, 0.746], ["O", 0.6333, 0.5927, 0.5234], ["N", 0.5166, 0.9965, 0.6027], ["Si", 0.3512, 0.8645, 0.5886], ["O", 0.8519, 0.5902, 0.4913], ["O", 0.0363, 0.0333, 0.6412], ["O", 0.4595, 0.9261, 0.8942], ["O", 0.3819, 0.5741, 0.5157], ["O", 0.2164, 0.0738, 0.3487], ["Si", 0.8693, 0.9489, 0.6423], ["Si", 0.2148, 0.8675, 0.6836], ["O", 0.5806, 0.3674, 0.338], ["O", 0.1694, 0.0613, 0.4648], ["O", 0.8966, 0.2818, 0.5165], ["Al", 0.0583, 0.7467, 0.381], ["Si", 0.1745, 0.116, 0.6746], ["Si", 0.5794, 0.6401, 0.2326], ["Si", 0.3796, 0.574, 0.6989], ["Si", 0.6545, 0.6098, 0.3974], ["O", 0.1084, 0.3893, 0.7836], ["Si", 0.7487, 0.8528, 0.8254], ["O", 0.7255, 0.4341, 0.8433], ["Si", 0.5775, 0.9922, 0.8514], ["O", 0.4203, 0.6115, 0.2122], ["Si", 0.3766, 0.852, 0.4033], ["Si", 0.7768, 0.3224, 0.8445], ["O", 0.9143, 0.3803, 0.8799], ["O", 0.0084, 0.6014, 0.4173], ["N", 0.9877, 0.2989, 0.708], ["Al", 0.7291, 0.5741, 0.8123], ["O", 0.66, 0.8917, 0.3648], ["O", 0.9138, 0.3035, 0.2602], ["O", 0.4265, 0.4527, 0.5823], ["Al", 0.2935, 0.6706, 0.5005], ["Si", 0.9959, 0.2787, 0.5588], ["O", 0.7128, 0.7009, 0.8465], ["O", 0.5709, 0.5026, 0.255], ["O", 0.0552, 0.779, 0.7017], ["Si", 0.1246, 0.2927, 0.7343], ["N", 0.9003, 0.8599, 0.507], ["O", 0.0156, 0.8658, 0.4103], ["O", 0.9934, 0.538, 0.7366], ["Al", 0.6601, 0.8036, 0.7158], ["Al", 0.6841, 0.0548, 0.3733], ["Si", 0.6264, 0.5114, 0.7049], ["O", 0.2448, 0.8775, 0.401], ["O", 0.305, 0.7578, 0.258], ["O", 0.388, 0.3476, 0.49], ["Al", 0.2945, 0.5258, 0.7906], ["N", 0.6417, 0.2948, 0.2557], ["O", 0.8302, 0.3081, 0.7886], ["O", 0.3186, 0.9495, 0.5473], ["Si", 0.2302, 0.683, 0.3114], ["O", 0.5601, 0.465, 0.4259], ["O", 0.3577, 0.5204, 0.8456], ["O", 0.8062, 0.057, 0.653], ["O", 0.815, 0.8476, 0.6886], ["O", 0.3295, 0.8912, 0.7268], ["O", 0.1835, 0.9545, 0.7962], ["Si", 0.2509, 0.2278, 0.334], ["O", 0.6887, 0.326, 0.4136], ["O", 0.7804, 0.5919, 0.3725], ["Al", 0.3048, 0.5407, 0.583], ["O", 0.5622, 0.8939, 0.7016], ["O", 0.1774, 0.5207, 0.3045], ["O", 0.3271, 0.7154, 0.5656], ["O", 0.1126, 0.7218, 0.3243], ["O", 0.6066, 0.4901, 0.7626], ["Al", 0.7532, 0.1363, 0.4935], ["Si", 0.8539, 0.9631, 0.5396], ["O", 0.5399, 0.3979, 0.6633], ["Si", 0.4443, 0.8459, 0.749], ["O", 0.122, 0.2441, 0.3155], ["O", 0.1556, 0.3951, 0.5637], ["O", 0.8372, 0.4126, 0.329], ["O", 0.6911, 0.9384, 0.8582], ["Si", 0.4657, 0.4898, 0.5223], ["O", 0.5872, 0.1484, 0.4968], ["Si", 0.7766, 0.2841, 0.2883], ["O", 0.66, 0.1632, 0.8583], ["Al", 0.228, 0.0305, 0.4081], ["O", 0.1917, 0.3593, 0.2266], ["O", 0.5392, 0.7418, 0.2812], ["O", 0.2936, 0.4197, 0.7286], ["O", 0.3641, 0.2766, 0.2865], ["O", 0.7344, 0.1386, 0.4303], ["O", 0.9297, 0.2998, 0.6104], ["O", 0.432, 0.1893, 0.7698], ["O", 0.7173, 0.208, 0.6767], ["N", 0.3762, 0.7572, 0.353], ["O", 0.2433, 0.8037, 0.6358], ["N", 0.478, 0.9449, 0.7991], ["Al", 0.0631, 0.999, 0.7813], ["O", 0.1115, 0.5758, 0.4997], ["Si", 0.4131, 0.3243, 0.4324], ["Si", 0.8685, 0.2308, 0.6617], ["O", 0.98, 0.1205, 0.5551], ["O", 0.3228, 0.57, 0.6463], ["Si", 0.5299, 0.7557, 0.3423], ["O", 0.731, 0.9798, 0.515], ["N", 0.1206, 0.1392, 0.7325], ["O", 0.278, 0.2575, 0.6448], ["O", 0.9131, 0.959, 0.8117], ["O", 0.7984, 0.8744, 0.5918], ["O", 0.4724, 0.2425, 0.5822], ["O", 0.4261, 0.1788, 0.4294], ["Si", 0.5366, 0.3542, 0.2812], ["Si", 0.965, 0.3888, 0.7554], ["O", 0.7917, 0.5756, 0.6919], ["O", 0.8869, 0.6799, 0.7796], ["Si", 0.4386, 0.7588, 0.2361], ["Al", 0.6185, 0.0328, 0.6557], ["Al", 0.4817, 0.1037, 0.5553], ["O", 0.6538, 0.8181, 0.7763], ["O", 0.724, 0.7211, 0.4405], ["Si", 0.7311, 0.4254, 0.3656], ["Si", 0.0146, 0.6303, 0.4753], ["O", 0.5498, 0.6271, 0.3607], ["O", 0.7081, 0.1417, 0.32], ["Al", 0.3573, 0.0163, 0.7831], ["Si", 0.0437, 0.9024, 0.4707], ["O", 0.7031, 0.7538, 0.2035], ["Si", 0.5808, 0.1695, 0.4351], ["O", 0.5531, 0.6219, 0.6957], ["Al", 0.0824, 0.3535, 0.2814], ["H", 0.6242, 0.8953, 0.1965], ["H", 0.6359, 0.2746, 0.2193], ["H", 0.2426, 0.312, 0.237], ["H", 0.2667, 0.4545, 0.2168], ["H", 0.9335, 0.3123, 0.8946], ["H", 0.4543, 0.5805, 0.8549], ["H", 0.5265, 0.2639, 0.7741], ["H", 0.4927, 0.952, 0.9273]]}, "structure_after_r2scan": {"lattice_angstrom": [[11.0, 0.0, 0.0], [-5.5, 9.526, 0.0], [0.0, 0.0, 27.291]], "sites_fractional": [["Mo", 0.1618, 0.733, 0.0507], ["S", 0.8288, 0.401, 0.9934], ["S", 0.8291, 0.4, 0.1078], ["Mo", 0.3289, 0.0671, 0.0506], ["S", 0.9956, 0.7332, 0.9933], ["S", 0.9953, 0.7338, 0.1079], ["Mo", 0.1624, 0.2335, 0.0498], ["S", 0.83, 0.9, 0.9923], ["S", 0.8285, 0.9002, 0.1071], ["Mo", 0.3289, 0.5666, 0.0497], ["S", 0.9959, 0.2342, 0.9925], ["S", 0.9951, 0.2325, 0.1071], ["Mo", 0.4954, 0.9003, 0.0496], ["S", 0.1617, 0.5671, 0.993], ["S", 0.1629, 0.5662, 0.1077], ["Mo", 0.4961, 0.4003, 0.0498], ["S", 0.1626, 0.0666, 0.993], ["S", 0.1619, 0.0674, 0.1076], ["Mo", 0.6633, 0.7336, 0.0496], ["S", 0.3292, 0.4, 0.9926], ["S", 0.3293, 0.4001, 0.1069], ["Mo", 0.8293, 0.0665, 0.0495], ["S", 0.4958, 0.7326, 0.9925], ["S", 0.4966, 0.7339, 0.1059], ["Mo", 0.6625, 0.2339, 0.0502], ["S", 0.3262, 0.8999, 0.9937], ["S", 0.3297, 0.9, 0.1077], ["Mo", 0.8289, 0.567, 0.0506], ["S", 0.4955, 0.2328, 0.993], ["S", 0.4963, 0.2344, 0.1076], ["Mo", 0.9956, 0.9003, 0.0502], ["S", 0.6632, 0.5665, 0.9926], ["S", 0.6617, 0.567, 0.1073], ["Mo", 0.9956, 0.4001, 0.0503], ["S", 0.6629, 0.068, 0.9926], ["S", 0.6628, 0.0666, 0.1068], ["O", 0.3128, 0.2969, 0.3881], ["Si", 0.9292, 0.6224, 0.7303], ["O", 0.1021, 0.7856, 0.4876], ["O", 0.3891, 0.7725, 0.454], ["Si", 0.4336, 0.3144, 0.6177], ["Si", 0.78, 0.6725, 0.4916], ["O", 0.2504, 0.0073, 0.6759], ["O", 0.5133, 0.0068, 0.399], ["O", 0.5436, 0.8918, 0.2059], ["N", 0.3654, 0.6506, 0.7461], ["O", 0.6373, 0.5774, 0.5236], ["N", 0.5163, 0.9796, 0.6037], ["Si", 0.3516, 0.8474, 0.5894], ["O", 0.8558, 0.5772, 0.4902], ["O", 0.0374, 0.0243, 0.642], ["O", 0.4593, 0.8896, 0.8938], ["O", 0.3868, 0.5604, 0.5155], ["O", 0.2229, 0.061, 0.3472], ["Si", 0.8707, 0.933, 0.6419], ["Si", 0.2154, 0.8491, 0.6844], ["O", 0.5833, 0.3502, 0.339], ["O", 0.172, 0.0484, 0.4631], ["O", 0.8975, 0.2674, 0.518], ["Al", 0.065, 0.7342, 0.3799], ["Si", 0.177, 0.1007, 0.6751], ["Si", 0.5905, 0.6309, 0.2328], ["Si", 0.3817, 0.5576, 0.6991], ["Si", 0.6558, 0.5954, 0.3973], ["O", 0.1101, 0.3709, 0.7843], ["Si", 0.7535, 0.8344, 0.8257], ["O", 0.7215, 0.4101, 0.8435], ["Si", 0.5781, 0.969, 0.852], ["O", 0.4332, 0.6039, 0.2114], ["Si", 0.3811, 0.8388, 0.403], ["Si", 0.7715, 0.2973, 0.8459], ["O", 0.9072, 0.3525, 0.8818], ["O", 0.0139, 0.5894, 0.4166], ["N", 0.9864, 0.2764, 0.7094], ["Al", 0.727, 0.552, 0.8137], ["O", 0.6659, 0.8796, 0.3653], ["O", 0.9185, 0.2916, 0.2609], ["O", 0.4297, 0.4376, 0.5822], ["Al", 0.2973, 0.6562, 0.5004], ["Si", 0.0007, 0.2634, 0.5586], ["O", 0.7118, 0.6809, 0.8469], ["O", 0.5798, 0.494, 0.257], ["O", 0.058, 0.7601, 0.7049], ["Si", 0.1268, 0.2758, 0.735], ["N", 0.9032, 0.8462, 0.5057], ["O", 0.0196, 0.8519, 0.4088], ["O", 0.9915, 0.5149, 0.7374], ["Al", 0.6644, 0.7886, 0.7154], ["Al", 0.6885, 0.0425, 0.3738], ["Si", 0.6276, 0.4945, 0.7055], ["O", 0.2496, 0.8649, 0.4004], ["O", 0.3119, 0.7432, 0.2571], ["O", 0.3902, 0.3315, 0.4905], ["Al", 0.2961, 0.5084, 0.7907], ["N", 0.6485, 0.2851, 0.2561], ["O", 0.8305, 0.2851, 0.7907], ["O", 0.3185, 0.9325, 0.5482], ["Si", 0.2366, 0.6707, 0.3104], ["O", 0.5599, 0.4519, 0.4264], ["O", 0.362, 0.4947, 0.8439], ["O", 0.8039, 0.0376, 0.6533], ["O", 0.8166, 0.8283, 0.6872], ["O", 0.3325, 0.8763, 0.7271], ["O", 0.2035, 0.9581, 0.7989], ["Si", 0.2559, 0.2151, 0.3331], ["O", 0.6923, 0.3146, 0.4156], ["O", 0.7814, 0.5769, 0.373], ["Al", 0.3086, 0.526, 0.5828], ["O", 0.5636, 0.8764, 0.7019], ["O", 0.1836, 0.5081, 0.3046], ["O", 0.3292, 0.6995, 0.5657], ["O", 0.1194, 0.7104, 0.3233], ["O", 0.6036, 0.4697, 0.7631], ["Al", 0.7552, 0.1225, 0.494], ["Si", 0.8584, 0.9495, 0.5387], ["O", 0.5425, 0.384, 0.6631], ["Si", 0.4456, 0.8282, 0.7491], ["O", 0.127, 0.2316, 0.315], ["O", 0.1601, 0.3812, 0.5626], ["O", 0.8416, 0.3989, 0.3305], ["O", 0.6987, 0.924, 0.8574], ["Si", 0.4695, 0.475, 0.5221], ["O", 0.5885, 0.1323, 0.4975], ["Si", 0.7811, 0.2723, 0.2889], ["O", 0.6511, 0.1391, 0.8594], ["Al", 0.2322, 0.0175, 0.4066], ["O", 0.196, 0.3508, 0.2258], ["O", 0.5484, 0.7335, 0.2811], ["O", 0.2954, 0.4035, 0.7289], ["O", 0.3706, 0.2678, 0.2865], ["O", 0.7389, 0.1269, 0.4308], ["O", 0.9383, 0.281, 0.6115], ["O", 0.4694, 0.1705, 0.758], ["O", 0.7211, 0.1945, 0.6762], ["N", 0.3822, 0.746, 0.3524], ["O", 0.2431, 0.7841, 0.6366], ["N", 0.4815, 0.9258, 0.7992], ["Al", 0.0733, 0.9877, 0.7837], ["O", 0.1152, 0.5637, 0.4996], ["Si", 0.415, 0.3088, 0.4326], ["Si", 0.8704, 0.2121, 0.662], ["O", 0.9862, 0.1064, 0.5535], ["O", 0.3263, 0.5535, 0.6463], ["Si", 0.5363, 0.7448, 0.3419], ["O", 0.7339, 0.9663, 0.5154], ["N", 0.1274, 0.1245, 0.7336], ["O", 0.281, 0.2419, 0.6451], ["O", 0.9195, 0.9371, 0.8129], ["O", 0.8042, 0.8609, 0.5908], ["O", 0.4743, 0.2266, 0.5823], ["O", 0.43, 0.1647, 0.4295], ["Si", 0.5429, 0.3434, 0.2819], ["Si", 0.963, 0.366, 0.7568], ["O", 0.7933, 0.5589, 0.6933], ["O", 0.8866, 0.6556, 0.7817], ["Si", 0.4485, 0.7493, 0.2356], ["Al", 0.6183, 0.0186, 0.657], ["Al", 0.482, 0.0865, 0.5559], ["O", 0.6622, 0.8019, 0.7759], ["O", 0.7242, 0.7068, 0.4405], ["Si", 0.7342, 0.4107, 0.3667], ["Si", 0.0192, 0.6181, 0.4746], ["O", 0.5532, 0.614, 0.36], ["O", 0.71, 0.1298, 0.3209], ["Al", 0.3719, 0.008, 0.7818], ["Si", 0.0463, 0.8895, 0.4691], ["O", 0.717, 0.7443, 0.2049], ["Si", 0.5846, 0.1562, 0.4357], ["O", 0.5551, 0.6058, 0.6963], ["Al", 0.0875, 0.3415, 0.2813], ["H", 0.6309, 0.8977, 0.1953], ["H", 0.6491, 0.2748, 0.2192], ["H", 0.2448, 0.3002, 0.2345], ["H", 0.2718, 0.4452, 0.216], ["H", 0.9175, 0.2873, 0.9023], ["H", 0.456, 0.5565, 0.8554], ["H", 0.5034, 0.2636, 0.7702], ["H", 0.4898, 0.9001, 0.9273]]}, "definitions": "The barrier for holes is the channel's valence edge less the insulator's, and that for electrons is the insulator's conduction edge less the channel's. By our own rule, the glass's valence edge passes over one filled level for every 20 anions, which in oxides usually puts it 0.2 to 0.7 eV under the highest, and with nitrogen can put it further. Its conduction edge passes over up to as many empty levels that are spread over fewer than ten atoms.", "run_times": ["r²SCAN and HSE06 on the channel in our DFT code, 2 runs (3 to 12 atoms): 8 to 30 s each on 16 vCPUs (AMD EPYC, Intel Xeon).", "melt, quench and vibrations of the glass with PET-MAD, 6 runs (119 atoms): 1,341 to 2,160 s each on 4 vCPUs (AMD EPYC, Intel Xeon).", "r²SCAN relaxation of the glass in our DFT code, 6 runs (119 atoms): 107 to 405 s each on 16 vCPUs (AMD EPYC, Intel Xeon).", "levels of the glass in our DFT code, once with HSE06 and twice with dielectric-dependent PBE0, 6 runs (119 atoms): 224 to 442 s each on 16 vCPUs (AMD EPYC, Intel Xeon).", "melt and quench of the film with PET-MAD, 16 runs (142 atoms): 2,195 to 3,516 s each on 4 vCPUs (AMD EPYC).", "relaxation of the sheet on the film with PET-MAD and D3, 16 runs (178 atoms): 545 to 875 s each on 4 vCPUs (AMD EPYC).", "r²SCAN+rVV10 relaxation of the stack in our DFT code, 16 runs (178 atoms): 58 to 179 s each on 16 vCPUs (AMD EPYC, Intel Xeon)."]}